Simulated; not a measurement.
{"formula": "La2RhPd3As4", "space_group": "P-4m2", "property": "optical response and colour of a metal", "method": {"name": "r²SCAN", "program": "dft", "known_error": "In our tests on 21 metals, its reflectance near 633 nm missed the measured one by 4 percentage points in the median, but by 19 to 28 in copper, TiN and AuAl₂, and in an earlier test by 38 in VN."}, "notes": ["The spectrum is that of independent particles, without local fields or spin–orbit coupling. The free electrons' damping isn't calculated, but taken as 0.1 eV. The transitions between bands are smeared by 0.1 eV, and their lifetimes, which would smooth peaks and dips, are left out.", "A reflectance is a flat surface's at normal incidence, and the colour is that of its mirror reflection in daylight. They and ε are means over polarisations. The film is free-standing and has that mean ε, and the sunlight is AM1.5G. The sphere is far smaller than the wavelength, and a value for a range is a mean over photon energy.", "r²SCAN misplaces the f levels of La, so the transitions from or to them are unreliable.", "The lowest plasmon is taken as the first energy at which ε₁ rises through zero with an ε₂ under 2, or under 5 if that zero is sharp. The strongest peak of energy loss can lie far higher. Over 8 eV ε₁ often grazes zero, so the plasmon can be many eV wide, and another zero could have counted. Its energy hasn't been tested against measurement."], "structure": {"cell": {"a": 4.428, "c": 9.918}, "sites": [["La", "2g", 0, 0.5, 0.2501], ["Rh", "1a", 0, 0, 0], ["Pd", "1b", 0.5, 0.5, 0], ["Pd", "2g", 0, 0.5, 0.6208], ["As", "1c", 0.5, 0.5, 0.5], ["As", "1d", 0, 0, 0.5], ["As", "2g", 0, 0.5, 0.8715]], "relaxed_in": "r²SCAN", "starting_structure": "a calculated one from the Alexandria database"}, "values": {"unscreened_plasma_energy_of_free_electrons_eV": 3.55, "least_unscreened_plasma_energy_over_polarisations_eV": 2.71, "polarisation_of_plasmon_and_onset": "across c", "lowest_plasmon_eV": 13.65, "interband_onset_eV": null, "reflectance_percent": {"450 nm": 46, "550 nm": 45, "633 nm": 43, "650 nm": 44}, "permittivity_at_633_nm": {"ε1": 2.2, "ε2": 13}, "interband_ε2": {"0.5 eV": 71, "0.75 eV": 54, "1 eV": 28, "1.25 eV": 20, "1.5 eV": 15, "2 eV": 13, "3 eV": 10, "5 eV": 7.9}, "colour_CIELAB": {"L*": 73, "a*": -1, "b*": 0, "C*": 1}, "sunlight_absorbed_by_an_opaque_piece_percent": 46, "daylight_through_a_10_nm_film_percent": 32, "width_of_hyperbolic_range_eV": 0.0, "absorption_of_a_small_sphere_in_water_um2_per_um3": {"400 to 700 nm": 18, "700 to 1350 nm": 7.6}, "mean_interband_ε2_from_800_to_2500_nm": 35}, "ground_state": {"method": "r²SCAN", "program": "dft", "energy_above_hull_meV_per_atom": 60, "magnetic_order": "none"}, "notes_on_the_results": {"notes": ["The free electrons' plasma energy is 3.55 eV (3.9 across c and 2.7 along c). The plasmon is given for light polarised across c, where the crystal conducts best. That polarisation's ε₁ first rises through zero at 1.88 eV, but with an ε₂ of 11 that is too damped to count as a plasmon. The lowest zero that is sharp, or has little loss, is the plasmon at 13.65 eV.", "For light polarised across c, the ε₂ of the transitions between bands is already over 1 at 0.3 eV, the lowest energy that is looked at, so no onset is given. A clear window, in which it stays under 1 just above the plasmon, is looked for only where the plasmon lies under 5 eV.", "At 633 nm, depending on the polarisation, it reflects 42% across c and 45% along c, a contrast of 4 points by the unrounded values.", "The absorption of a small sphere of it in water has no strong, clear peak between 0.5 and 5 eV, but rises to 50 μm² per μm³ by 5 eV. The sphere's plasmon needs ε₁ near −3.5 and a small ε₂.", "From 1.39 eV to 1.88 eV, ε₁ is negative for one polarisation and positive for another, and that is the widest of several such stretches. But to count as hyperbolic it has to be larger in size than ε₂ in both, and no such range is 0.05 eV wide. Within that stretch it comes nearest at 1.50 eV, where ε is −6.5 + 17i across c and 4.7 + 12i along c."]}, "run_times": {"this_property": ["r²SCAN single point with independent-particle optics (10 atoms, 294 k-points, 147-point k-mesh for the optics, 179 bands, k·p interpolation between the k-points): 2.5 min on 4 vCPUs (AMD EPYC)."]}}